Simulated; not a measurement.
{"series": "The ions of M(CO)3(CNMe), in the gas", "what_changes": "the central atom, M", "about": "These values are gathered from the members' own records, and the series may have further members that aren't given here. A pair of members is compared in the methods that have both. The methods disagree on it if two put it in opposite orders, each by more than any stated margin, and it's otherwise too close to tell if one is within that margin. Signs are counted likewise. A percentage is null where the mean size is within the margin. Agreement between methods doesn't show that they're right.", "quantities": [{"quantity": "the vertical ionisation energy, in eV", "methods_and_checks": ["Single points in PySCF, in a triple-zeta basis with diffuse functions (quadruple zeta for CCSD(T)), on ωB97X-D3(BJ) structures, with a shared spin–orbit shift and, unless the value is vertical, zero-point energy. A member may never have been made. The check that follows covers only the members that are marked as within it. On 24 measured vertical ionisation energies of transition metals' compounds (d⁰ and d¹⁰ halides and oxides, metallocenes and two carbonyls), ωB97M-V is off by a mean of 0.22 eV (2.3%), which passes the limit of 5% that was set beforehand, as do its trends."], "members": [{"member": "Mo(CO)3(CNMe)", "note": "It's within the check.", "ωB97M-V": 7.21, "PBE0-D3(BJ)": 7.48, "r²SCAN-D4": 7.55, "B2GP-PLYP-D3(BJ)": 7.59}, {"member": "Fe(CO)3(CNMe)", "note": "The methods disagree on the spin of Fe(CO)3(CNMe): the singlet is lower in B2GP-PLYP-D3(BJ), by up to 1.66 eV. The relaxed Fe(CO)3(CNMe) is taken as the triplet in every method. In the reference determinant of B2GP-PLYP-D3(BJ), Fe(CO)3(CNMe) is a mixture of spins (⟨S²⟩ is 2.63, against 2.00 for a pure triplet), which makes B2GP-PLYP-D3(BJ) less sure.", "ωB97M-V": 6.83, "PBE0-D3(BJ)": 7.03, "r²SCAN-D4": 7.48, "B2GP-PLYP-D3(BJ)": 6.93}, {"member": "Ru(CO)3(CNMe)", "note": "In B2GP-PLYP-D3(BJ), Ru(CO)3(CNMe)⁺ at the neutral's structure slid away from the electronic state that it started in.", "ωB97M-V": 7.37, "PBE0-D3(BJ)": 7.56, "r²SCAN-D4": 7.66, "B2GP-PLYP-D3(BJ)": 7.92}, {"member": "Ni(CO)3(CNMe)", "note": "The double hybrid lies 1.55 eV outside the other functionals' range for this value. Either side may be wrong, as where one determinant describes a species badly.", "ωB97M-V": 7.43, "PBE0-D3(BJ)": 7.59, "r²SCAN-D4": 8.09, "B2GP-PLYP-D3(BJ)": 9.64}, {"member": "Pt(CO)3(CNMe)", "ωB97M-V": 8.22, "PBE0-D3(BJ)": 8.31, "r²SCAN-D4": 8.37, "B2GP-PLYP-D3(BJ)": 8.48}], "agreement": {"margin": 0.05, "all methods": {"on_each_member's_sign": {"agree": 5, "disagree": 0}, "on_each_pair's_order": {"agree": 8, "disagree": 1, "too_close_to_tell": 1}}, "PBE0-D3(BJ) against ωB97M-V": {"on_each_member's_sign": {"agree": 5, "disagree": 0}, "on_each_pair's_order": {"agree": 9, "disagree": 0, "too_close_to_tell": 1}, "mean_difference": 0.182, "mean_absolute_difference_as_percent_of_the_mean_size": 2.5, "mean_absolute_difference_in_changes_between_members_as_percent_of_their_mean_size": 13.3}, "r²SCAN-D4 against ωB97M-V": {"on_each_member's_sign": {"agree": 5, "disagree": 0}, "on_each_pair's_order": {"agree": 10, "disagree": 0}, "mean_difference": 0.418, "mean_absolute_difference_as_percent_of_the_mean_size": 5.6, "mean_absolute_difference_in_changes_between_members_as_percent_of_their_mean_size": 46.0}, "B2GP-PLYP-D3(BJ) against ωB97M-V": {"on_each_member's_sign": {"agree": 5, "disagree": 0}, "on_each_pair's_order": {"agree": 9, "disagree": 1}, "mean_difference": 0.7, "mean_absolute_difference_as_percent_of_the_mean_size": 9.4, "mean_absolute_difference_in_changes_between_members_as_percent_of_their_mean_size": 150.3}}}, {"quantity": "the adiabatic ionisation energy, in eV", "methods_and_checks": ["Single points in PySCF, in a triple-zeta basis with diffuse functions (quadruple zeta for CCSD(T)), on ωB97X-D3(BJ) structures, with a shared spin–orbit shift and, unless the value is vertical, zero-point energy. A member may never have been made. Each ion has the lowest form that any start reached. Other isomers weren't searched for, and may lie lower. The check that follows covers only the members that are marked as within it. On 23 measured adiabatic ionisation energies of transition metals' compounds (small oxides, carbonyls, Cp compounds and three monofluorides), ωB97M-V is off by a mean of 0.22 eV (2.9%), which passes the limit of 5% that was set beforehand, as do its trends."], "members": [{"member": "Mo(CO)3(CNMe)", "note": "ωB97M-V lies 0.39 eV outside the other functionals' range for this value, so the main value is unsure. In smaller compounds of transition metals where it did so, CCSD(T) usually lay towards the others.", "ωB97M-V": 6.89, "PBE0-D3(BJ)": 7.27, "r²SCAN-D4": 7.42, "B2GP-PLYP-D3(BJ)": 7.41}, {"member": "Fe(CO)3(CNMe)", "note": "The methods disagree on the spin of Fe(CO)3(CNMe): the singlet is lower in B2GP-PLYP-D3(BJ), by up to 1.66 eV. The relaxed Fe(CO)3(CNMe) is taken as the triplet in every method. In the reference determinant of B2GP-PLYP-D3(BJ), Fe(CO)3(CNMe) is a mixture of spins (⟨S²⟩ is 2.63, against 2.00 for a pure triplet), which makes B2GP-PLYP-D3(BJ) less sure. Its own record has more doubts.", "ωB97M-V": 6.15, "PBE0-D3(BJ)": 6.4, "r²SCAN-D4": 6.8, "B2GP-PLYP-D3(BJ)": 6.2}, {"member": "Ru(CO)3(CNMe)", "note": "ωB97M-V lies 0.32 eV outside the other functionals' range for this value, so the main value is unsure. In smaller compounds of transition metals where it did so, CCSD(T) usually lay towards the others.", "ωB97M-V": 6.34, "PBE0-D3(BJ)": 6.66, "r²SCAN-D4": 6.9, "B2GP-PLYP-D3(BJ)": 7.0}, {"member": "Ni(CO)3(CNMe)", "note": "ωB97M-V lies 0.31 eV outside the other functionals' range for this value, so the main value is unsure. In smaller compounds of transition metals where it did so, CCSD(T) usually lay towards the others. The double hybrid lies 1.44 eV outside the other functionals' range for this value. Either side may be wrong, as where one determinant describes a species badly.", "ωB97M-V": 6.82, "PBE0-D3(BJ)": 7.13, "r²SCAN-D4": 7.91, "B2GP-PLYP-D3(BJ)": 9.35}, {"member": "Pt(CO)3(CNMe)", "ωB97M-V": 7.3, "PBE0-D3(BJ)": 7.36, "r²SCAN-D4": 7.48, "B2GP-PLYP-D3(BJ)": 7.54}], "agreement": {"margin": 0.05, "all methods": {"on_each_member's_sign": {"agree": 5, "disagree": 0}, "on_each_pair's_order": {"agree": 8, "disagree": 2}}, "PBE0-D3(BJ) against ωB97M-V": {"on_each_member's_sign": {"agree": 5, "disagree": 0}, "on_each_pair's_order": {"agree": 10, "disagree": 0}, "mean_difference": 0.264, "mean_absolute_difference_as_percent_of_the_mean_size": 3.9, "mean_absolute_difference_in_changes_between_members_as_percent_of_their_mean_size": 24.9}, "r²SCAN-D4 against ωB97M-V": {"on_each_member's_sign": {"agree": 5, "disagree": 0}, "on_each_pair's_order": {"agree": 8, "disagree": 2}, "mean_difference": 0.602, "mean_absolute_difference_as_percent_of_the_mean_size": 9.0, "mean_absolute_difference_in_changes_between_members_as_percent_of_their_mean_size": 68.1}, "B2GP-PLYP-D3(BJ) against ωB97M-V": {"on_each_member's_sign": {"agree": 5, "disagree": 0}, "on_each_pair's_order": {"agree": 8, "disagree": 2}, "mean_difference": 0.8, "mean_absolute_difference_as_percent_of_the_mean_size": 11.9, "mean_absolute_difference_in_changes_between_members_as_percent_of_their_mean_size": 188.8}}}, {"quantity": "the adiabatic electron affinity, in eV", "methods_and_checks": ["Single points in PySCF, in a triple-zeta basis with diffuse functions (quadruple zeta for CCSD(T)), on ωB97X-D3(BJ) structures, with a shared spin–orbit shift and, unless the value is vertical, zero-point energy. A member may never have been made. Each ion has the lowest form that any start reached. Other isomers weren't searched for, and may lie lower. The check that follows covers only the members that are marked as within it. On 36 measured adiabatic electron affinities of transition metals' compounds (mostly oxides and carbonyls, with only two halides), ωB97M-V is off by a mean of 0.20 eV (9.8%), which passes the limit of 12% that was set beforehand, as do its trends."], "members": [{"member": "Mo(CO)3(CNMe)", "ωB97M-V": 1.05, "PBE0-D3(BJ)": 1.27, "r²SCAN-D4": 1.44, "B2GP-PLYP-D3(BJ)": 1.21}, {"member": "Fe(CO)3(CNMe)", "note": "The methods disagree on the spin of Fe(CO)3(CNMe): the singlet is lower in B2GP-PLYP-D3(BJ), by up to 1.66 eV. The relaxed Fe(CO)3(CNMe) is taken as the triplet in every method. In the reference determinant of B2GP-PLYP-D3(BJ), Fe(CO)3(CNMe) is a mixture of spins (⟨S²⟩ is 2.63, against 2.00 for a pure triplet), which makes B2GP-PLYP-D3(BJ) less sure. Its own record has more doubts.", "ωB97M-V": 1.32, "PBE0-D3(BJ)": 1.63, "r²SCAN-D4": 2.08, "B2GP-PLYP-D3(BJ)": 1.6}, {"member": "Ru(CO)3(CNMe)", "ωB97M-V": 1.1, "PBE0-D3(BJ)": 1.33, "r²SCAN-D4": 1.55, "B2GP-PLYP-D3(BJ)": 1.35}, {"member": "Ni(CO)3(CNMe)", "note": "Ni(CO)3(CNMe)⁻ has 1 stretched or broken Ni–C bond (6.05 Å). Without the long bond, its pieces are C3NiO3 (Hirshfeld charge -0.93) and C2H3N (Hirshfeld charge -0.07). So this value isn't comparable with an intact ion's. The double hybrid lies 0.75 eV outside the other functionals' range for this value. Either side may be wrong, as where one determinant describes a species badly. In the reference determinant of B2GP-PLYP-D3(BJ), Ni(CO)3(CNMe)⁻ is a mixture of spins (⟨S²⟩ is 1.00, against 0.75 for a pure doublet), which makes B2GP-PLYP-D3(BJ) less sure.", "ωB97M-V": 0.2, "PBE0-D3(BJ)": 0.37, "r²SCAN-D4": 0.4, "B2GP-PLYP-D3(BJ)": -0.55}, {"member": "Pt(CO)3(CNMe)", "note": "Pt(CO)3(CNMe)⁻ has 1 stretched or broken Pt–C bond (6.27 Å). Without the long bond, its pieces are C3O3Pt (Hirshfeld charge -0.92) and C2H3N (Hirshfeld charge -0.09). So this value isn't comparable with an intact ion's.", "ωB97M-V": 0.77, "PBE0-D3(BJ)": 0.93, "r²SCAN-D4": 1.07, "B2GP-PLYP-D3(BJ)": 0.78}], "agreement": {"margin": 0.05, "all methods": {"on_each_member's_sign": {"agree": 4, "disagree": 1}, "on_each_pair's_order": {"agree": 9, "disagree": 0, "too_close_to_tell": 1}}, "PBE0-D3(BJ) against ωB97M-V": {"on_each_member's_sign": {"agree": 5, "disagree": 0}, "on_each_pair's_order": {"agree": 9, "disagree": 0, "too_close_to_tell": 1}, "mean_difference": 0.218, "mean_absolute_difference_as_percent_of_the_mean_size": 24.5, "mean_absolute_difference_in_changes_between_members_as_percent_of_their_mean_size": 14.0}, "r²SCAN-D4 against ωB97M-V": {"on_each_member's_sign": {"agree": 5, "disagree": 0}, "on_each_pair's_order": {"agree": 9, "disagree": 0, "too_close_to_tell": 1}, "mean_difference": 0.42, "mean_absolute_difference_as_percent_of_the_mean_size": 47.3, "mean_absolute_difference_in_changes_between_members_as_percent_of_their_mean_size": 49.4}, "B2GP-PLYP-D3(BJ) against ωB97M-V": {"on_each_member's_sign": {"agree": 4, "disagree": 1}, "on_each_pair's_order": {"agree": 9, "disagree": 0, "too_close_to_tell": 1}, "mean_difference": -0.01, "mean_absolute_difference_as_percent_of_the_mean_size": 32.7, "mean_absolute_difference_in_changes_between_members_as_percent_of_their_mean_size": 89.5}}}, {"quantity": "the peak of the total cross section for ionisation by electrons, in Å²", "methods_and_checks": ["The binary-encounter-Bethe (BEB) model, on PySCF's Hartree–Fock orbitals with its threshold moved to DFT's ionisation energy, or on G₀W₀'s levels from ωB97X-D3(BJ). Both have core potentials beyond Ne. On 1 measured peak cross section of a transition metal's compound, BEB on Hartree–Fock's levels is off by 0.30 Å² (2.0%), but that is too few to judge."], "members": [{"member": "Mo(CO)3(CNMe)", "BEB on Hartree–Fock's levels": 20.1, "BEB on G₀W₀'s levels": 23.6}, {"member": "Fe(CO)3(CNMe)", "note": "The methods disagree on the spin of Fe(CO)3(CNMe): the singlet is lower in B2GP-PLYP-D3(BJ), by up to 1.66 eV. The relaxed Fe(CO)3(CNMe) is taken as the triplet in every method. In the reference determinant of B2GP-PLYP-D3(BJ), Fe(CO)3(CNMe) is a mixture of spins (⟨S²⟩ is 2.63, against 2.00 for a pure triplet), which makes B2GP-PLYP-D3(BJ) less sure.", "BEB on Hartree–Fock's levels": 16.4, "BEB on G₀W₀'s levels": 20.6}, {"member": "Ru(CO)3(CNMe)", "BEB on Hartree–Fock's levels": 19.4, "BEB on G₀W₀'s levels": 23.0}, {"member": "Ni(CO)3(CNMe)", "BEB on Hartree–Fock's levels": 16.8, "BEB on G₀W₀'s levels": 19.9}, {"member": "Pt(CO)3(CNMe)", "BEB on Hartree–Fock's levels": 19.4, "BEB on G₀W₀'s levels": 22.9}], "agreement": {"BEB on G₀W₀'s levels against BEB on Hartree–Fock's levels": {"on_each_member's_sign": {"agree": 5, "disagree": 0}, "on_each_pair's_order": {"agree": 8, "disagree": 1, "too_close_to_tell": 1}, "mean_difference": 3.58, "mean_absolute_difference_as_percent_of_the_mean_size": 19.4, "mean_absolute_difference_in_changes_between_members_as_percent_of_their_mean_size": 23.0}}}, {"quantity": "the mean static electronic polarisability, in Å³", "methods_and_checks": ["ωB97M-V without its VV10 term, in PySCF, with all electrons in x2c-TZVPPall and diffuse functions. The polarisability is the electronic part alone, from the dipole in small static fields. The check that follows covers only the members that are marked as within it. On 16 measured polarisabilities (of hydrides, halides, three metallocenes and OsO4), ωB97M-V is off by a mean of 0.31 Å³ (3.6%), which passes the limit of 6% that was set beforehand, as do its trends."], "members": [{"member": "Mo(CO)3(CNMe)", "ωB97M-V": 19.8}, {"member": "Fe(CO)3(CNMe)", "note": "The methods disagree on the spin of Fe(CO)3(CNMe): the singlet is lower in B2GP-PLYP-D3(BJ), by up to 1.66 eV. The relaxed Fe(CO)3(CNMe) is taken as the triplet in every method. In the reference determinant of B2GP-PLYP-D3(BJ), Fe(CO)3(CNMe) is a mixture of spins (⟨S²⟩ is 2.63, against 2.00 for a pure triplet), which makes B2GP-PLYP-D3(BJ) less sure.", "ωB97M-V": 18.0}, {"member": "Ru(CO)3(CNMe)", "ωB97M-V": 18.8}, {"member": "Ni(CO)3(CNMe)", "ωB97M-V": 16.3}, {"member": "Pt(CO)3(CNMe)", "ωB97M-V": 17.7}]}]}